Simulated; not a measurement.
{"formula": "Ca2Al2Sn2O9", "space_group": "Pbcn", "property": "Bader charges", "method": {"name": "r²SCAN, with Bader's analysis of the density", "program": "our DFT code", "known_error": "In our tests on over 100 crystals, our DFT code's and VASP's mean charges of an element differed by 0.01 e in the median, and by about 0.3 e at most, in perchlorates, where our DFT code's match a calculation with all the electrons."}, "notes": ["Sites are numbered by element in the order of the structure's list, and are given only where an element's atoms differ by 0.05 e or more.", "A Bader charge is not an oxidation state: in a salt it's usually smaller, and in an alloy it also counts how the atoms share the space.", "Our own script averages the atoms' charges, and gives any maximum of the density on a bond between two like atoms of a non-metal or metalloid to those atoms.", "The values leave out spin–orbit coupling.", "The remaining notes are on the crystal's structure and ground state.", "The gap in r²SCAN is typically 20 to 30% too narrow, by our tests."], "structure": {"cell": {"a": 8.995, "b": 5.5, "c": 14.914}, "sites": [["Ca", "8d", 0.0669, 0.1376, 0.1459], ["Al", "8d", 0.1568, 0.3093, 0.5286], ["Sn", "8d", 0.1554, 0.3661, 0.834], ["O", "4c", 0, 0.4732, 0.25], ["O", "8d", 0.0146, 0.2279, 0.9259], ["O", "8d", 0.1618, 0.3089, 0.4095], ["O", "8d", 0.1674, 0.0353, 0.7723], ["O", "8d", 0.2271, 0.4199, 0.0717]], "relaxed_in": "r²SCAN", "starting_structure": "a measured one from the Crystallography Open Database"}, "values": {"mean_charges_e": {"Ca": 1.61, "Al": 2.56, "Sn": 2.56, "O": -1.5}, "charges_of_unlike_sites_e": {"O1": -1.37, "O2": -1.52, "O3": -1.5, "O4": -1.35, "O5": -1.68}, "mean_basin_volumes_Å3": {"Ca": 11.6, "Al": 3.5, "Sn": 10.2, "O": 14.9}}, "ground_state": {"method": "r²SCAN", "program": "our DFT code", "energy_above_hull_meV_per_atom": 0, "magnetic_order": "none"}, "run_times": {"this_property": ["Our DFT code, r²SCAN single point with Bader charges (60 atoms, 60 k-points): 36 s on 16 vCPUs (AMD EPYC)."]}}